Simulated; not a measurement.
{"formula": "La2MgCu2", "space_group": "P4/mbm", "property": "surface energy and work function", "of": {"face": "(1 1 0)", "terminations": ["La, with 2 Mg at 0.88 Å beneath it as cut", "Cu, with La2Cu2 at 1.34 Å beneath it as cut"]}, "method": {"name": "r²SCAN on a slab", "program": "dft", "known_error": "In our r²SCAN tests, work functions were 0.2 eV too low on average and up to 0.7 (37 faces of 16 crystals), and five elements' mean surface energies within 21% of measurement; compounds' are untested."}, "notes": ["The surface stress is rough: in our test on one face of a metal, it went from 0.8 to 1.9 N/m with the mesh and the thickness.", "The cut breaks 13.7 La–Cu (3.05 Å), 9.2 La–Mg (3.53 Å), 9.2 Mg–Cu (3.19 Å) and 2.3 La–La (3.89 Å) bonds per nm², for the two new faces together.", "The slab's two sides differ, so its energy and stress are their means, and any pair of numbers is in the order of the terminations.", "The slab is bare and stoichiometric. A learned potential (PET-OMat) chose its cut and starting positions, from which r²SCAN relaxed it, with its middle held. A reconstruction may have been missed, and no other thickness was tried."], "values": {"mean_surface_energy_J_per_m2": 1.03, "work_function_eV": [3.02, 3.75], "mean_tensile_surface_stress_averaged_over_directions_N_per_m": 0.2, "outer_atoms_move_out_from_slab_middle_A": [{"La": -0.14}, {"Cu": -0.24}]}, "structure": {"cell": {"a": 7.984, "c": 3.87}, "sites": [["La", "4g", 0.1725, 0.6725, 0], ["Mg", "2b", 0, 0, 0.5], ["Cu", "4h", 0.3816, 0.8816, 0.5]], "relaxed_in": "r²SCAN", "starting_structure": "a measured one from the Crystallography Open Database", "slab": {"atoms": 30, "thickness_A": 16.9, "surface_cell": {"a": 3.87, "b": 11.29, "gamma": 90.0}}}, "ground_state": {"method": "r²SCAN", "program": "dft", "energy_above_hull_meV_per_atom": 0, "magnetic_order": "none"}, "notes_on_the_results": {"notes": ["Another cut of this face gives 0.99 J/m²."]}, "run_times": {"this_property": ["The learned potential PET-OMat, first guess at the structure, which DFT may not use (10 atoms): 8 s on 4 vCPUs (Intel Xeon).", "The learned potential PET-OMat, screening and relaxations of candidate slabs, 3 runs (at most 112 atoms): from 32 s (1 face) to 2.1 min (10 faces) on 16 vCPUs, summing to 3.6 min.", "r²SCAN relaxation in a fixed cell, 5 runs (cell with vacuum): from 78 s (40 atoms, 20 k-points, 5 steps) to 1.7 min (40 atoms, 30 k-points, 5 steps) on 16 vCPUs (AMD EPYC), summing to 7.5 min.", "r²SCAN single point, 9 runs: from 22 s (10 atoms, 882 k-points) to 1.9 min (40 atoms, 56 k-points, cell with vacuum) on 16 vCPUs (AMD EPYC), summing to 8.8 min.", "Together these used 5.3 vCPU-hours.", "These runs were for 5 cuts of its faces together."]}}